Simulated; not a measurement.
{"formula": "SrScSi4N7", "space_group": "P6_3mc", "property": "spin–orbit splittings at the band edges", "method": {"name": "r²SCAN with spin–orbit coupling", "program": "dft", "known_error": "In our tests on 11 semiconductors with no atom heavier than tellurium, r²SCAN's split-off energies were typically 5% under the measured ones (in Carrier and Wei, arXiv:cond-mat/0403409), while its gaps are usually too narrow, and its spin splittings have had only one test against measurement (Sakano et al., arXiv:1205.3005)."}, "notes": ["The bands, and so the gap, were made self-consistent with spin–orbit coupling, with no atom moved.", "The remaining notes are on the crystal's structure and ground state.", "The gap in r²SCAN is typically 20 to 30% too narrow, by our tests."], "values": {"r²SCAN_gap_without_the_coupling_eV": 3.56, "r²SCAN_gap_with_the_coupling_eV": 3.56, "valence_top_at": "M", "conduction_bottom_at": "Γ", "valence_spin_splitting_meV": 0, "valence_spin_splitting_coefficient_α_eV_Å": "under 0.05", "conduction_spin_splitting_meV": 0, "conduction_spin_splitting_coefficient_α_eV_Å": "under 0.05"}, "structure": {"cell": {"a": 5.898, "c": 9.603}, "sites": [["Sr", "2b", "1/3", "2/3", 0], ["Sc", "2b", "1/3", "2/3", 0.3727], ["Si", "2a", 0, 0, 0.4463], ["Si", "6c", 0.1736, 0.8264, 0.6826], ["N", "2a", 0, 0, 0.2546], ["N", "6c", 0.1572, 0.8428, 0.5051], ["N", "6c", 0.4921, 0.5079, 0.7393]], "relaxed_in": "r²SCAN", "starting_structure": "a calculated one from the Materials Cloud three-dimensional crystals database, as copied in the data set Massive Atomic Diversity"}, "ground_state": {"method": "r²SCAN", "program": "dft", "energy_above_hull_meV_per_atom": 0, "magnetic_order": "none"}, "notes_on_the_results": {"notes": ["Without the coupling, neither edge is a threefold level that lies clear of the other bands, so no split-off energy is given.", "Spins at the valence edge: the band's two branches lie within 1 meV of each other. Near M they have no splitting that is linear in k, or one with a coefficient under 0.05 eV Å.", "Spins at the conduction edge: the band's two branches lie within 1 meV of each other. Near Γ they have no splitting that is linear in k, or one with a coefficient under 0.05 eV Å."]}, "run_times": {"this_property": ["r²SCAN+SOC single point with band energies (26 atoms, 48 k-points, with a search for the band edges): 2.4 min on 16 vCPUs (AMD EPYC)."]}}